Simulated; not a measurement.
{"formula": "BiCrO3", "space_group": "Pnma", "property": "orbital make-up of the electronic states", "method": {"name": "r²SCAN+U (U = 1 eV on Cr), with Löwdin's projections of the states", "program": "our DFT code", "known_error": "In our tests on eleven compounds of Cr to Ni, VASP's U, which acts on other orbitals than our DFT code's, gave the d states 1 to 9 points more of the valence edge, in one made the lowest empty state another band's, and moved the d states' centre up by up to 0.4 eV and the anion's p down by up to 0.6 in the five where those were compared, while another choice of orbitals often changes a share by 10 to 60% of itself."}, "notes": ["Our DFT code projects the states on free atoms' orbitals, made orthogonal by Löwdin's method, and our own script averages over energy, so counts and shares are approximate.", "A shell's centre is the mean energy of the middle 80% of its filled states, over all its element's atoms, and its marks are the means around their 10% and 90% points. Its count includes its share of the bonds, so a formally empty shell has one too.", "What a shell has below the lowest energy that is counted, as in the 2s bands of N, O and F, is left out, so its count can be short.", "Energies are from the valence-band top, and states are counted down to −12 eV, or −17 for Bi 6s. A shell may have gaps between its marks, so its centre is a mean and needn't be a level. Weight in a distant band can pull a mark far out, and the centre too.", "The U lowers the filled states of the shell that it acts on and raises the empty ones, so these figures depend on its size.", "The shares of the highest filled and the lowest empty state are means over any states that are degenerate with them. Those within 0.3 eV can differ, since a flatter band nearby can outweigh that state.", "The rest of the states lies in shells that aren't named, such as most elements' outer s, or in no orbital, as between the atoms. Most metals' empty p shells aren't projected on, so their neighbours' counts and shares take in part of that weight.", "These states are calculated without spin–orbit coupling, which would split Bi 6p.", "The remaining notes are on the crystal's structure and ground state.", "The measured crystal that matches it was made under high pressure, and may be only metastable at normal pressure.", "In our tests on oxides, the gap in r²SCAN with a U missed measured ones by 0.5 eV on average, and was about as often too wide as too narrow.", "With spin–orbit coupling a gap in r²SCAN+U is usually too narrow, so it needn't be nearer the real one than the gap without.", "r²SCAN+U can choose the wrong magnetic order, or give one to a crystal that really has none."], "structure": {"cell": {"a": 5.574, "b": 7.741, "c": 5.405}, "sites": [["Bi", "4c", 0.0479, 0.25, 0.4921], ["Cr", "4a", 0, 0, 0], ["O", "4c", 0.4762, 0.25, 0.5879], ["O", "8d", 0.2034, 0.5426, 0.7002]], "relaxed_in": "r²SCAN+U (U = 1 eV on Cr)", "starting_structure": "a measured one from the Crystallography Open Database"}, "values": {"filled_shells": {"Bi 6s": {"electrons_per_atom": 1.8, "centre_eV": -8.87, "lower_mark_eV": -10.7, "upper_mark_eV": -1.5}, "Bi 6p": {"electrons_per_atom": 1.3, "centre_eV": -4.6, "lower_mark_eV": -6.1, "upper_mark_eV": -1.7}, "Cr 3d": {"electrons_per_atom": 4.1, "centre_eV": -2.58, "lower_mark_eV": -5.5, "upper_mark_eV": -0.5}, "O 2p": {"electrons_per_atom": 5.0, "centre_eV": -3.58, "lower_mark_eV": -5.8, "upper_mark_eV": -1.3}}, "shares_within_0.3_eV_of_the_valence_band_top_percent": {"O 2p": 54, "Cr 3d": 36, "Bi 6s": 7, "Bi 6p": 1, "the rest": 2}, "shares_within_0.3_eV_of_the_conduction_band_bottom_percent": {"Cr 3d": 69, "Bi 6p": 11, "O 2p": 8, "the rest": 12}, "shares_of_the_highest_filled_state_percent": {"O 2p": 58, "Cr 3d": 33, "Bi 6s": 7, "the rest": 3}, "shares_of_the_lowest_empty_state_percent": {"Bi 6p": 40, "Cr 3d": 34, "O 2p": 8, "the rest": 18}}, "ground_state": {"method": "r²SCAN+U", "program": "our DFT code", "energy_above_hull_meV_per_atom": 19, "magnetic_order": "antiferromagnetic"}, "run_times": {"this_property": ["Our DFT code, r²SCAN+U single point with density of states (20 atoms, 100 k-points, 700-point k-mesh for the density of states, spin-polarised): 91 s on 16 vCPUs (Intel Xeon)."]}}